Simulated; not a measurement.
{"formula": "Cu2SiS3", "space_group": "Cc", "property": "Seebeck coefficient against doping and temperature", "of": {"carriers": "holes"}, "method": {"name": "Boltzmann equation at a constant relaxation time, on HSE06's bands with spin–orbit coupling, as our own script fitted them to its levels and r²SCAN's", "program": "The DFT code and BoltzTraP2 26.3.1", "known_error": "In our tests on 16 doped crystals with gaps under 1 eV in r²SCAN, it missed 66 measured coefficients by 20 μV/K in the median, and nine in ten by under 70."}, "notes": ["BoltzTraP2 interpolated the bands from 476 k-points that symmetry leaves distinct, and misses further points near the edges by about 1 meV.", "Each mass is that of one parabolic band with as many holes and the same conductivity or Seebeck coefficient.", "The values without an axis are for grains of all orientations side by side. In so low a symmetry the axes are the conductivity's principal ones, which are found anew at each doping and temperature.", "While one sign of carrier conducts, the coefficient depends on how the relaxation time changes with energy, and not on its length. The second set of values has scattering in proportion to the density of states, which in doped crystals missed measurements by more, nearly always falling short, and sometimes had the wrong sign.", "Doping only moves the Fermi level in the static crystal's bands, which is crude at 10²¹ per cm³. Phonon drag and polarons are left out, and whether the crystal can be so doped or so heated isn't calculated.", "The remaining notes are on the crystal's structure and ground state.", "A crystal with this formula and space group has been made, but this one began from another, predicted structure, and needn't have the same arrangement of atoms.", "r²SCAN puts Cu's and Ag's filled d levels too high, so such a compound's gap is typically 0.6 to 1.1 eV too narrow, and can close."], "caution": "Some of these results are doubtful; see the notes after them.", "structure": {"cell": {"a": 10.975, "b": 6.319, "c": 7.01, "beta": 120.54}, "sites": [["Cu", "4a", 0, 0.0807, 0], ["Cu", "4a", 0.1671, 0.4139, 0.5263], ["Si", "4a", 0.3163, 0.0831, 0.9914], ["S", "4a", 0.1274, 0.0865, 0.3744], ["S", "4a", 0.2924, 0.4044, 0.9005], ["S", "4a", 0.4456, 0.0746, 0.3682]], "relaxed_in": "r²SCAN", "starting_structure": "a calculated one from the Alexandria database"}, "values": {"net_doping_per_cm3": [1e+18, 1e+19, 1e+20, 1e+21], "seebeck_coefficient_microvolt_per_K": {"300 K": [491, 296, 126, 58], "600 K": [603, 406, 222, 111], "900 K": [688, 490, 300, 153]}, "seebeck_coefficient_with_scattering_by_density_of_states_microvolt_per_K": {"300 K": [428, 235, 73, 6], "600 K": [524, 327, 141, 19], "900 K": [588, 390, 198, 47]}, "seebeck_coefficient_by_axis_microvolt_per_K": {"best conducting": {"300 K": [484, 289, 116, 44], "600 K": [584, 387, 201, 93], "900 K": [663, 465, 275, 135]}, "second": {"300 K": [503, 308, 137, 60], "600 K": [621, 424, 239, 119], "900 K": [704, 507, 315, 161]}, "third": {"300 K": [515, 320, 151, 82], "600 K": [655, 458, 274, 136], "900 K": [739, 541, 348, 177]}}, "conductivity_over_relaxation_time_1e18_per_ohm_m_s": {"300 K": [0.034, 0.33, 2.9, 18], "600 K": [0.026, 0.26, 2.4, 18], "900 K": [0.021, 0.21, 2.0, 16]}, "conductivity_over_relaxation_time_by_axis_1e18_per_ohm_m_s": {"best conducting": {"300 K": [0.068, 0.66, 5.6, 26], "600 K": [0.048, 0.47, 4.2, 25], "900 K": [0.034, 0.34, 3.2, 22]}, "second": {"300 K": [0.023, 0.23, 2.2, 16], "600 K": [0.02, 0.2, 1.9, 16], "900 K": [0.018, 0.18, 1.7, 15]}, "third": {"300 K": [0.01, 0.1, 1.0, 13], "600 K": [0.011, 0.11, 1.1, 12], "900 K": [0.011, 0.11, 1.1, 11]}}, "undoped_seebeck_coefficient_microvolt_per_K": {"900 K": -273}, "undoped_seebeck_coefficient_with_scattering_by_density_of_states_microvolt_per_K": {"900 K": -17}, "undoped_seebeck_coefficient_by_axis_microvolt_per_K": {"best conducting": {"900 K": -506}, "second": {"900 K": 636}, "third": {"900 K": -60}}, "undoped_conductivity_over_relaxation_time_1e18_per_ohm_m_s": {"900 K": 0.00017}, "undoped_conductivity_over_relaxation_time_by_axis_1e18_per_ohm_m_s": {"best conducting": {"900 K": 0.00037}, "second": {"900 K": 7.8e-05}, "third": {"900 K": 7.5e-05}}, "undoped_carriers_of_each_sign_per_cm3": {"900 K": 3200000000000000.0}, "fermi_level_below_the_valence_band_top_eV": {"300 K": [-0.08, -0.02, 0.06, 0.24], "600 K": [-0.23, -0.11, 0.02, 0.22], "900 K": [-0.42, -0.24, -0.05, 0.18]}, "conductivity_mass_in_electron_masses": {"300 K": [0.84, 0.85, 0.97, 1.5], "600 K": [1.1, 1.1, 1.2, 1.6], "900 K": [1.3, 1.3, 1.4, 1.7]}, "seebeck_mass_in_electron_masses": {"300 K": [0.98, 0.99, 1.0, 2.0], "600 K": [1.2, 1.2, 1.2, 2.0], "900 K": [1.5, 1.5, 1.6, 2.1]}, "highest_power_factor_over_relaxation_time_1e10_W_per_m_K2_s": {"300 K": 6.1, "600 K": 22, "900 K": 38}, "doping_at_that_power_factor_per_cm3": {"300 K": 1e+21, "600 K": 1e+21, "900 K": 1e+21}, "seebeck_coefficient_at_that_power_factor_microvolt_per_K": {"300 K": 58, "600 K": 111, "900 K": 153}, "with_a_coefficient_of_at_least_100_microvolt_per_K": {"highest_power_factor_over_relaxation_time_1e10_W_per_m_K2_s": {"300 K": 4.6}, "doping_at_that_power_factor_per_cm3": {"300 K": 7e+19}, "seebeck_coefficient_at_that_power_factor_microvolt_per_K": {"300 K": 145}}, "gap_of_these_bands_eV": 1.75}, "ground_state": {"method": "r²SCAN", "program": "dft", "energy_above_hull_meV_per_atom": 22, "magnetic_order": "none"}, "notes_on_the_results": {"notes": ["The bands are r²SCAN's, corrected by a fit to HSE06's own levels at 40 k-points. Near the edges the fit misses a point that is left out of it by about 3 meV, on average.", "The bands have a gap of 1.75 eV, against a gap of 0.98 eV in r²SCAN with spin–orbit coupling.", "Within 0.3 eV of their top, the valence bands have maxima at Γ (one valley) and at Γ (one valley, 0.20 eV lower).", "The undoped values hang on the gap, and the coefficient above all on the assumption that electrons and holes have the same relaxation time. At 900 K they hold only for a perfect crystal, since a real one's defects can outnumber so few carriers. At 900 K the coefficient can be tens of μV/K off, since the sums count no state over 18 kT from the Fermi level. At 300 and 600 K the gap is too wide for the sums to give them.", "The highest power factor is sought among the dopings of 10¹⁷ to 10²¹ per cm³ that give the coefficient the carriers' own sign, and leave the Fermi level within 0.5 eV of the gap. At 300, 600 and 900 K it is still rising at one of those limits. At 300 K its coefficient is under 100 μV/K in size, so the carriers' own conduction of heat would leave a poor thermoelectric.", "The remaining notes are on the crystal's structure and ground state.", "Another structure of this formula, one from the Materials Project in space group Cc too but with its atoms arranged differently, lies 16 meV per atom below the crystal."]}, "run_times": {"this_property": ["r²SCAN+SOC single point with band energies, 9 runs (12 atoms, 100 k-points): from 12 s (bands at 10 k-points) to 72 s (bands at 96 k-points) on 16 vCPUs, summing to 6.2 min.", "Gaussian-process model of a hybrid's correction to the bands, 3 runs: 5 to 7 s each on 4 vCPUs (AMD EPYC), summing to 18 s.", "HSE06+SOC single point with band energies, 2 runs (12 atoms, 3×3×3 k-mesh, light settings): 89 s (bands at 12 k-points) and 97 s (bands at 18 k-points) on 16 vCPUs (AMD EPYC).", "BoltzTraP2, band interpolation and Boltzmann transport (12 atoms, 14 bands, 476 irreducible k-points): 12 s on 4 vCPUs (AMD EPYC).", "BoltzTraP2, band interpolation and search for valleys (12 atoms, 14 bands, 476 irreducible k-points): 7 s on 4 vCPUs (AMD EPYC).", "Together these used 2.5 vCPU-hours."]}}